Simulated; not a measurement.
{"formula": "TlNiAlF6", "space_group": "P312", "property": "effective masses", "method": {"name": "r²SCAN+U without spin–orbit coupling or phonons, as the bare bands' conductivity masses, averaged over each edge's carriers at 300 K", "program": "The DFT code and BoltzTraP2 26.3.1"}, "notes": ["A carrier's mass is the harmonic mean over directions.", "The distance to the next band is the least at one k-point, among the states within 0.1 eV of the edge.", "A density-of-states mass is that of one band with both spins which would hold as many carriers.", "Spin–orbit coupling on its heavy atoms can change the masses markedly.", "The moments are held in their order, which a real crystal may have lost at 300 K. Another order, even of nearly the same energy, can halve or double a heavy mass.", "These masses can depend strongly on the U, and with the same U two codes differed by a quarter in one of our tests. Real carriers in such a crystal may hop as small polarons, which are left out.", "Coordinates of k are in the reciprocal axes of the conventional cell.", "The remaining notes are on the crystal's structure and ground state.", "In our tests on five chlorides and bromides, the gap in r²SCAN with a U was up to 1.5 eV too narrow. We have tested no fluoride, whose gap may be several eV too narrow.", "r²SCAN+U can choose the wrong magnetic order, or give one to a crystal that really has none."], "caution": "Some of these results are doubtful; see the notes after them.", "values": {"electron_mass_mₑ": 7.1, "electron_masses_by_direction_mₑ": {"in the ab plane": 7.4, "along c": 6.5}, "electron_density_of_states_mass_mₑ": 6.5, "effective_density_of_conduction_states_at_300_K_per_cm3": 4.1e+20, "conduction_bottom_at": "near k = (0.65, −0.31, 0.33)", "distance_to_the_next_conduction_band_of_its_spin_eV": 0.02, "distance_to_the_conduction_bottom_of_the_other_spin_eV": 0.58, "hole_mass_mₑ": 1.6, "hole_masses_by_direction_mₑ": {"in the ab plane": 2.1, "along c": 1.1}, "hole_density_of_states_mass_mₑ": 1.6, "effective_density_of_valence_states_at_300_K_per_cm3": 5.2e+19, "valence_top_at": "near k = (0.67, −0.33, 0.21)", "distance_to_the_next_valence_band_of_its_spin_eV": 0.81, "distance_to_the_valence_top_of_the_other_spin_eV": 0.2}, "structure": {"cell": {"a": 5.124, "c": 6.088}, "sites": [["Tl", "1a", 0, 0, 0], ["Ni", "1d", "1/3", "2/3", 0.5], ["Al", "1f", "2/3", "1/3", 0.5], ["F", "6l", 0.3892, 0.0283, 0.6693]], "relaxed_in": "r²SCAN+U (U = 2.4 eV on Ni)", "starting_structure": "a calculated one from the Alexandria database"}, "ground_state": {"method": "r²SCAN+U", "program": "dft", "energy_above_hull_meV_per_atom": 37, "magnetic_order": "ferromagnetic", "kind_of_order_is_decided_in_this_method": false}, "notes_on_the_results": {"notes": ["The remaining notes are on the crystal's structure and ground state.", "The crystal lies 37 meV per atom above another structure of this formula, one built by analogy with a form of CsNiAlF₆, in space group Imma.", "The magnetic order is undecided, since the lowest states are too close to rank with confidence.", "The gap depends on the order: in r²SCAN+U and on the same k-points, another state, with opposed spins and no net moment, has a gap that is 0.16 eV wider."], "on_the_method": {"known_error": "We have no test on magnets or on bands as narrow as its electrons', whose masses depend strongly on the functional and the U, and whose real carriers often hop as small polarons."}}, "run_times": {"this_property": ["r²SCAN+U single point with band energies, 5 runs (9 atoms, 384 k-points, spin-polarised): from 13 s to 36 s (both of those: bands at 320 k-points) on 16 vCPUs, summing to 1.8 min.", "r²SCAN+U single point with band energies (9 atoms, 384 k-points, bands at 2 k-points, spin-polarised): 26 s on 4 vCPUs (Intel Xeon).", "BoltzTraP2, band interpolation and Boltzmann transport (9 atoms, 4 bands, 279 irreducible k-points): 7 s on 4 vCPUs (AMD EPYC).", "Together these used 31 vCPU-minutes."]}}